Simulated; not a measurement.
{"formula": "Mg2GeO4", "space_group": "Fd-3m", "property": "lattice thermal conductivity", "of": {"temperature_K": 300}, "method": {"name": "the phonons' Boltzmann equation with three-phonon, four-phonon and isotope scattering, and wave-like tunnelling between branches, on forces from r²SCAN", "program": "The DFT code, phono3py 4.13 and FourPhonon 1.3, with our own scripts for the force constants", "known_error": "In our test of r²SCAN near 300 K on 44 crystals that are bonded in three dimensions, it lay typically 13% above single crystals' measured values and 50% above polycrystals', and one in ten was off by a factor of 2."}, "notes": ["The crystal is taken as perfectly ordered, and any mixing of its elements on one kind of site, as in a solid solution, would usually lower the conductivity, and greatly if their masses differ widely.", "The conductivity is a mean over directions, for the perfect lattice as it is at 0 K, whether or not that survives to this temperature.", "The force constants were fitted to the forces in 44 randomly displaced supercells, with Born charges found by perturbation theory with r²SCAN.", "The strongest bonds set the cubic forces' share, which says little of a loosely held atom.", "The carriers' medians are weighted by the heat that each mode carries, and that of the free path needn't be the product of the other two. These medians follow whichever modes still carry the heat, so more scattering can raise them.", "Branches are counted from the lowest at each wavevector.", "The phonons' mesh has 729 wavevectors, and a listed mode's share of the heat is that of all its equivalent wavevectors together. The modes nearest Γ also stand for the longer waves that the mesh misses, so their shares, and those of the lowest frequencies, depend on the mesh.", "Tunnelling between branches is in the conductivity, and is left out of the shares of the heat and of the medians. Tunnelling isn't calculated again for any figure in grains, with one isotope or without four-phonon scattering.", "The grains' walls are taken to scatter every phonon.", "Wavevectors q are in the reciprocal axes of the conventional cell.", "The remaining notes are on the crystal's structure and ground state.", "The measured crystal that matches it was made under high pressure, and may be only metastable at normal pressure.", "The gap in r²SCAN is typically 20 to 30% too narrow, by our tests."], "caution": "The crystal's structure or ground state is in some doubt; see the notes after the results.", "values": {"conductivity_W_per_m_K": 34, "isotopically_pure_conductivity_W_per_m_K": 36, "conductivity_in_100_nm_grains_W_per_m_K": 17, "lattice_thermal_diffusivity_mm2_per_s": 12, "isochoric_heat_capacity_MJ_per_m3_K": 2.92, "heat_carriers": {"median_free_path_nm": 120, "median_speed_km_per_s": 4.7, "median_lifetime_ps": 21, "percent_of_heat_capacity_that_carries_half_the_heat": 0.88}, "frequency_below_which_heat_is_carried_cm-1": {"50%": 104, "90%": 277}, "percent_of_heat_by_frequency_cm-1": {"0 to 50": 17, "50 to 100": 31, "100 to 150": 23, "150 to 200": 13, "200 to 250": 4, "250 to 300": 4, "300 to 350": 3, "over 350": 5}, "percent_of_heat_by_branch": {"1": 23, "2": 34, "3": 24, "4": 2, "5": 1, "6": 0, "7 to 42": 15}, "modes_that_carry_the_most_heat": [{"branch": 3, "at": "q = (1/9, 1/9, 1/9)", "equivalent_wavevectors": 8, "frequency_cm-1": 69, "speed_km_per_s": 8.7, "lifetime_ps": 77, "percent_of_heat": 10.0}, {"branch": 1, "at": "q = (2/9, 0, 0)", "equivalent_wavevectors": 6, "frequency_cm-1": 48, "speed_km_per_s": 5.2, "lifetime_ps": 160, "percent_of_heat": 5.4}, {"branch": 2, "at": "q = (2/9, 0, 0)", "equivalent_wavevectors": 6, "frequency_cm-1": 48, "speed_km_per_s": 5.2, "lifetime_ps": 160, "percent_of_heat": 5.4}, {"branch": 2, "at": "q = (2/9, 2/9, 0)", "equivalent_wavevectors": 12, "frequency_cm-1": 67, "speed_km_per_s": 5.2, "lifetime_ps": 85, "percent_of_heat": 4.7}, {"branch": 2, "at": "q = (1/3, 1/9, 1/9)", "equivalent_wavevectors": 24, "frequency_cm-1": 75, "speed_km_per_s": 4.8, "lifetime_ps": 49, "percent_of_heat": 4.2}, {"branch": 1, "at": "q = (1/9, 1/9, 1/9)", "equivalent_wavevectors": 8, "frequency_cm-1": 37, "speed_km_per_s": 4.7, "lifetime_ps": 80, "percent_of_heat": 3.1}, {"branch": 2, "at": "q = (1/9, 1/9, 1/9)", "equivalent_wavevectors": 8, "frequency_cm-1": 37, "speed_km_per_s": 4.7, "lifetime_ps": 80, "percent_of_heat": 3.1}, {"branch": 3, "at": "q = (1/3, 1/9, 1/9)", "equivalent_wavevectors": 24, "frequency_cm-1": 124, "speed_km_per_s": 7.9, "lifetime_ps": 12, "percent_of_heat": 2.7}], "heat_capacity_weighted_anharmonic_linewidth_percent_of_frequency": 0.76, "cubic_forces_at_classical_thermal_displacements_percent_of_harmonic": 15, "four_phonon_percent_of_heat_carrying_phonons_scattering": 2, "tunnelling_percent_of_conductivity": 2}, "structure": {"origin_choice": 2, "cell": {"a": 8.248}, "sites": [["Mg", "16c", 0, 0, 0], ["Ge", "8b", 0.375, 0.375, 0.375], ["O", "32e", 0.2502, 0.2502, 0.2502]], "relaxed_in": "r²SCAN", "starting_structure": "a measured one from the Crystallography Open Database"}, "ground_state": {"method": "r²SCAN", "program": "dft", "energy_above_hull_meV_per_atom": 0, "magnetic_order": "none"}, "notes_on_the_results": {"notes": ["The conductivity would be 3% higher without four-phonon scattering, and 1% lower in the relaxation-time approximation.", "Our own correction for the longest sound waves, which phono3py's mesh samples poorly, gives 14% of the conductivity.", "A separate calculation of its harmonic spectrum, by frozen waves, found no imaginary mode at its own wavevectors.", "The remaining notes are on the crystal's structure and ground state.", "Learned potentials relaxed some other structures of this formula and put them higher, and DFT didn't calculate them, so one may still be lower."]}, "run_times": {"this_property": ["Drawing of randomly displaced supercells: 1 s on 4 vCPUs (AMD EPYC).", "r²SCAN single point, 10 runs (42 atoms): from 25 s to 39 s (both of those: 12 k-points) on 4 vCPUs (Intel Xeon), summing to 5.8 min.", "r²SCAN single point, 38 runs: from 10 s (56 atoms, 9 k-points) to 26 s (70 atoms, 9 k-points) on 16 vCPUs, summing to 11 min.", "r²SCAN DFPT permittivity and Born charges with their ground state (14 atoms, 4×4×4 k-mesh, 4×4×4 k-mesh for the field's response in a reduced basis): 2.4 min on 4 vCPUs (Intel Xeon).", "phono3py and FourPhonon, phonon Boltzmann transport with three-phonon scattering and randomly sampled four-phonon processes, after a fit of force constants to given forces (14 atoms, 729 three-phonon q-points): 83 s on 16 vCPUs (AMD EPYC).", "Together these used 3.8 vCPU-hours."]}}